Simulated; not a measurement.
{"formula": "Fe4O5", "space_group": "Cmcm", "property": "the elastic constants, and the bulk, shear and Young's moduli", "method": {"name": "small strains, starting from the crystal as relaxed in PBE+U (U = 3.5 eV on Fe)", "program": "our DFT code", "run_in": "PBE+U", "as_run": ["Our DFT code strained the relaxed crystal, in PBE+U."], "in_general": "The cell is strained slightly along each independent direction, its atoms are relaxed, and the elastic constants are read from the stresses, in the ground state's own method and magnetic order. The moduli are Hill's means for a dense polycrystal at 0 K. They say how a perfect crystal gives at first, and nothing of when it yields or breaks. Our DFT code, VASP or ABINIT gives the forces and stresses, and our own scripts fit the constants to them. Outside our DFT code they also relax the atoms, and they correct VASP's stress for its cutoff."}, "notes": ["Our DFT code strained the relaxed crystal, in PBE+U."], "caution": "Some of these results are doubtful; see the notes after them.", "structure": {"cell": {"a": 2.913, "b": 10.079, "c": 12.755}, "sites": [["Fe", "4a", 0, 0, 0], ["Fe", "4c", 0, 0.4923, 0.25], ["Fe", "8f", 0, 0.2628, 0.6152], ["O", "4c", 0, 0.8439, 0.25], ["O", "8f", 0, 0.0775, 0.1488], ["O", "8f", 0, 0.3651, 0.0343]], "relaxed_in": "PBE+U (U = 3.5 eV on Fe)", "starting_structure": "a measured one from the Crystallography Open Database"}, "values": {"bulk_modulus_in_GPa": 161, "shear_modulus_in_GPa": 47, "Young's_modulus_in_GPa": 130}, "notes_on_the_results": {"notes": ["Elastic constants in GPa (atoms relaxed under strains of about 1%, x along a and y in the plane of a and b, averaged over magnetic domains): C₁₁ = 305, C₁₂ = 110, C₁₃ = 103, C₂₂ = 258, C₂₃ = 105, C₃₃ = 255, C₄₄ = 61.3, C₅₅ = 12.0, C₆₆ = 57.7.", "A polycrystal, by Hill's mean: bulk modulus 161 GPa, shear modulus 47.5 GPa, Young's modulus 130 GPa, Poisson's ratio 0.37. The crystal is so anisotropic that the mean is only a rough guide, since Reuss's and Voigt's bounds put the shear modulus between 35.4 and 59.5 GPa."]}, "run_times": {"this_calculation": ["Our DFT code, PBE+U relaxation in a fixed cell for the elastic constants, 9 runs (36 atoms, 60 k-points, spin-polarised): from 14 s (1 step) to 1.8 min (7 steps) on 16 vCPUs, summing to 9.9 min."]}}